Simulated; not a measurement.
{"formula": "V6WCr5", "space_group": "Cmmm", "property": "magnetic ground state among collinear orders", "method": {"name": "r²SCAN", "program": "dft", "known_error": "On metals of V to Ni other than oxides and halides in our tests, it told rightly whether a magnet has a net moment or is an antiferromagnet in 82 of 96, made strong magnets' net moments 14% too large on average, and gave moments to 13 of 22 that have no magnetic order. Its competing phases and elements may have used any of our builds. Put on one zero, their energies agreed within 0.13 meV per atom in nine of ten, but about one magnetic run in fifty ended in another state."}, "notes": ["The moments are spins alone, and a site's is that within a sphere whose radius is about 0.4 of its atom's shortest bond.", "A label such as V1 counts that element's sites, in the structure's order.", "The values with spin–orbit coupling rest on a further run, with no atom moved and the spins started along c. All the others leave it out.", "Moments that are too large can reverse the polarisation's sign, as they do in iron.", "r²SCAN puts the magnetic metals Cr, Fe and Co too low in energy beside many of their compounds, so one that has been made can seem unstable, most of all where that element is among its competing phases.", "In our tests r²SCAN made most magnetic metals' net moments too large, a few by over half. A weak moment can be several times too large, and even a large one may not be real."], "caution": "Some of these results are doubtful; see the notes after them.", "structure": {"cell": {"a": 4.184, "b": 12.579, "c": 5.92}, "sites": [["V", "4k", 0, 0, 0.2566], ["V", "8n", 0, 0.331, 0.2537], ["W", "2b", 0.5, 0, 0], ["Cr", "2c", 0.5, 0, 0.5], ["Cr", "4i", 0, 0.169, 0], ["Cr", "4j", 0, 0.1674, 0.5]], "relaxed_in": "r²SCAN", "starting_structure": "a calculated one from the Alexandria database"}, "values": {"magnetic_order": "ferrimagnetic", "kind_of_order_is_decided_in_this_method": true, "net_moment_μB_per_formula_unit": 2.94, "magnetisation_T": 0.22, "site_moments_μB": {"V1": -0.69, "V2": -0.83, "W": 0.24, "Cr1": 1.37, "Cr2": 1.64, "Cr3": 1.46}, "spin_polarisation_at_fermi_level_percent": -31, "with_spin_orbit": {"sizes_of_spin_moments_μB": {"V": {"from": 0.68, "to": 0.81}, "W": 0.22, "Cr": {"from": 1.35, "to": 1.64}}, "net_spin_moment_μB_per_formula_unit": 3.13}, "without_it_on_the_same_k_points": {"sizes_of_spin_moments_μB": {"V": {"from": 0.67, "to": 0.8}, "W": 0.22, "Cr": {"from": 1.36, "to": 1.65}}, "net_spin_moment_μB_per_formula_unit": 3.23}, "list_of_orders": [{"order": "the ground state's order (spins opposed in all of the Cr3–V2 pairs at 2.52 Å, all of the Cr1–V1 pairs at 2.54 Å and all of the Cr3–V2 pairs at 2.55 Å)", "energy_meV_per_magnetic_atom": 0}, {"order": "spins opposed in none of the Cr3–V2 pairs at 2.52 Å, all of the Cr1–V1 pairs at 2.54 Å and all of the Cr3–V2 pairs at 2.55 Å (0.4 to 0.7 μB on V and 0.9 to 1.4 μB on Cr)", "energy_meV_per_magnetic_atom": 15.0}, {"order": "spins opposed in all of the Cr1–V1 pairs at 2.54 Å (0.2 μB on only 1/3 of the V and 0.7 μB on Cr)", "energy_meV_per_magnetic_atom": 22}]}, "ground_state": {"method": "r²SCAN", "program": "dft", "energy_above_hull_meV_per_atom": 59}, "notes_on_the_results": {"notes": ["By their coarse meshes of k-points, the list's energies can be several meV off.", "The polarisation is averaged over about 0.1 eV, and is negative since it favours the minority spin.", "Spins are opposed in all of the Cr3–V2 pairs at 2.52 Å and in all of the Cr2–V2 pairs at 2.53 Å.", "This is the lowest state found from 83 collinear starts. The list's distances and energies, per V or Cr atom, are from rougher runs with fewer k-points, on the structure relaxed from parallel spins. Some spins of a parallel start turned over by themselves, so there is no relaxed parallel state to compare with. The list leaves out the state without moments, which lies at +26."]}}